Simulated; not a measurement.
{"formula": "Th3Si2", "space_group": "P4/mbm", "property": "plasma frequency and Fermi velocity", "method": {"name": "r²SCAN", "program": "The DFT code and BoltzTraP2 26.3.1", "known_error": "In our tests on 28 metals, its plasma frequencies missed the measured ones by 13% in the median and were mostly too high, most of all in the magnets Fe and FeSn, at 1.7 and 2.6 times the measured."}, "notes": ["BoltzTraP2 interpolated the bands from 539 irreducible k-points. The sums over the Fermi surface are at 300 K, without spin–orbit coupling. The plasma frequency is Drude's, unscreened. All electrons are taken to have one mean free path λ, which isn't calculated. Correlations that make electrons heavier are left out."], "values": {"plasma_frequency_eV": 3.26, "rms_fermi_velocity_1e5_m_per_s": 3.61, "resistivity_times_mean_free_path_1e-16_ohm_m2": 18.2, "lowest_plasma_frequency_eV": 2.68, "highest_plasma_frequency_eV": 3.52, "resistivity_times_mean_free_path_along_best_axis_1e-16_ohm_m2": 15.6, "resistivity_times_mean_free_path_along_worst_axis_1e-16_ohm_m2": 27.2}, "structure": {"cell": {"a": 7.856, "c": 4.167}, "sites": [["Th", "2a", 0, 0, 0], ["Th", "4h", 0.1807, 0.6807, 0.5], ["Si", "4g", 0.3877, 0.8877, 0]], "relaxed_in": "r²SCAN", "starting_structure": "a calculated one from the Materials Project"}, "ground_state": {"method": "r²SCAN", "program": "dft", "energy_above_hull_meV_per_atom": 0, "magnetic_order": "none"}, "notes_on_the_results": {"notes": ["The plasma frequency is 3.52 eV in the ab plane and 2.68 along c, with a root mean square of 3.26. On their own k-mesh, these sums have 0.81 states per eV and atom at the Fermi level.", "The resistivity times λ is 15.6 × 10⁻¹⁶ Ω m² in the ab plane and 27.2 along c, with a harmonic mean of 18.2."]}, "run_times": {"this_property": ["r²SCAN single point with band energies (10 atoms, 180 k-points, bands at 42 k-points): 20 s on 4 vCPUs (AMD EPYC).", "r²SCAN single point with band energies, 6 runs (10 atoms, 180 k-points): from 10 s (bands at 90 k-points) to 19 s (bands at 320 k-points) on 16 vCPUs (AMD EPYC), summing to 95 s.", "BoltzTraP2, band interpolation and Boltzmann transport, 4 runs (10 atoms): from 3 s (7 bands, 42 irreducible k-points) to 5 s (8 bands, 539 irreducible k-points) on 4 vCPUs (AMD EPYC), summing to 15 s.", "Together these used 28 vCPU-minutes."]}}